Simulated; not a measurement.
{"formula": "AgNiSbS3", "space_group": "P2_12_12_1", "property": "point defect", "of": {"defect": "F on S's site", "site": ["S", "4a", 0.1638, 0.1246, 0.911]}, "method": {"name": "r²SCAN supercell at one k-point, searched from several starting structures in PBEsol, corrected for its size, and set against HSE06's band edges", "program": "VASP 6.6.1, with our DFT code for the band edges and the permittivity, and pydefect 0.10.1 for the correction"}, "notes": ["F₂ is taken as no richer than at 1000 K and 1 bar, and all else is at 0 K.", "The remaining notes are on the crystal's structure and ground state.", "r²SCAN puts Cu's and Ag's filled d levels too high, so such a compound's gap is typically 0.6 to 1.1 eV too narrow, and can close."], "caution": "Some of these results are doubtful; see the notes after them.", "values": {"host_band_gap_eV": 1.72, "stable_charges": [1, 0, -1], "transition_levels": [{"charges": "+1/0", "above_valence_band_eV": 0.95, "below_conduction_band_eV": 0.78}, {"charges": "0/-1", "above_valence_band_eV": 1.06, "below_conduction_band_eV": 0.67}], "formation_energy_with_fermi_level_at_valence_band_top_eV": {"+1": 0.23, "0": 1.18, "-1": 2.23}, "formation_energy_with_fermi_level_in_mid_gap_eV": 1.09, "growth_for_these_energies": {"favours_the_defect": "most", "chemical_potentials_from_elements_at_0_K_eV": {"F": -3.28, "S": -0.49}, "in_equilibrium_with": ["the phases into which the crystal would decompose, in its place", "elemental Ag", "solid NiS", "solid AgSbS₂ from the Materials Project", "solid SbF₃ from the Materials Project", "solid NiSbS from the Materials Project"]}, "unpaired_electrons": {"+1": 0, "0": 1, "-1": 0}, "capture_of_a_carrier": {"charge_before": 0, "captures": "hole", "zero_phonon_line_eV": 0.95, "relaxation_energy_eV": 0.2, "mean_phonon_energy_meV": 31, "huang_rhys_factor": 6.4, "classical_barrier_to_nonradiative_capture_eV": 0.69, "emission_peak_if_radiative_eV": 0.75, "emission_width_at_300_K_eV": 0.25}}, "structure": {"cell": {"a": 5.075, "b": 7.727, "c": 13.024}, "sites": [["Ag", "4a", 0.0277, 0.1283, 0.4399], ["Ni", "4a", 0.018, 0.6125, 0.7445], ["Sb", "4a", -0.0054, 0.1524, 0.1333], ["S", "4a", 0.1638, 0.1246, 0.911], ["S", "4a", 0.1952, 0.3563, 0.7097], ["S", "4a", 0.2126, 0.6047, 0.8942]], "relaxed_in": "r²SCAN", "starting_structure": "a calculated one from the Open Quantum Materials Database"}, "ground_state": {"method": "r²SCAN", "program": "our DFT code", "energy_above_hull_meV_per_atom": 33, "magnetic_order": "none"}, "notes_on_the_results": {"notes": ["Charges from +1 to −1 were calculated, in a supercell of 96 atoms whose images lie 12.8 Å apart. There, at one mean-value k-point, away from Γ, VASP relaxed 13 defect structures with PBEsol, and then, with r²SCAN, the best at each charge that the defect held. A relaxation stops, often at its first step in the second functional, once it is predicted to gain under 4 meV more in the first or 8 meV in the second, and that gain is counted. One that runs out of steps may have up to 50 meV left. The size correction (after Kumagai and Oba) uses a static permittivity of 15 to 21 by axis. Of three sites it is on the one that is lowest at a charge of +1, by 0.14 and 0.36 eV in PBEsol. Its other charges were started only there, and on another site its levels may differ.", "Aligned by the mean electrostatic potential, HSE06's valence-band top lies 0.62 eV below r²SCAN's, and its conduction-band bottom 0.44 eV above r²SCAN's, whose gap is 0.67 eV with the supercell's settings. These values leave out spin–orbit coupling, which narrows the ground state's gap by 0.02 eV. Unless it is said below, a deep level stays put while those edges move, so its depth changes by that edge's shift.", "At a charge of +1, it has 1 Ni at 2.02 Å and 1 Sb at 2.10 Å, where S had 1 Ni at 2.23 Å, 1 Sb at 2.47 Å and 1 Ag at 2.53 Å (of which 1 Ag is now 3.21 Å away), and lies 0.7 Å off the site. At a charge of 0, with one unpaired electron and 76% of the atoms' spin on one Ni, it has 1 Sb at 2.07 Å and 1 Ni at 2.10 Å, where S had 1 Ni at 2.23 Å, 1 Sb at 2.47 Å and 1 Ag at 2.53 Å (of which 1 Ag is now 3.05 Å away), and lies 0.7 Å off the site. At a charge of −1, it has 2 Sb at 2.15 to 2.30 Å, where S had 1 Ni at 2.23 Å, 1 Sb at 2.47 Å and 1 Ag at 2.53 Å (of which 1 Ag is now 3.56 Å away and 1 Ni is now 3.35 Å away), and lies 1.0 Å off the site, and one Sb atom has moved 1.1 Å towards the defect's site.", "These energies put the crystal 33 meV per atom above its competing phases of other formulas, so it is taken as level with them, which narrows the chemical potentials' range or fixes them.", "At a charge of 0 the defect can capture a hole from the valence-band top, which frees 0.95 eV. The atoms then move, by 2.7 amu^½ Å in mass-weighted distance, and give 0.20 eV to phonons, so the emission peaks at 0.75 eV. Of that relaxation, 0.04 eV is the correction for the cell's size, mostly for the ions' polarisation beyond it. The motion and its forces are only those within the cell. By the forces that set off that motion, the phonons' mean energy is 31 meV, and so the Huang–Rhys factor is 6.4. That makes the band 0.19 eV wide at half its height in the cold, and 0.25 eV at 300 K. The two states' parabolas cross 0.69 eV up, which is the classical barrier to capture without light. Any error in HSE06's gap passes into these energies. Stiff modes rule the phonons' mean energy, so the Huang–Rhys factor is a lower bound. In our tests in GaN, this method's emission peaks were 0.15 to 0.9 eV too low.", "The charge 0 is stable by only 0.06 eV, which is within this method's error, so it may not be stable at all. Only the nearest neighbours are listed, so longer bonds may be left out."], "on_the_method": {"known_error": "Twenty donors' levels were 0.15 eV from measured ones on average, but the seven deeper than 0.1 eV were 0.4 off and the worst 1.4; formation energies were 0.5 eV off for Schottky and Frenkel pairs, nearly all in halides, and a like calculation of neutral oxygen vacancies was 0.8 eV off."}}, "run_times": {"this_property": ["Our DFT code, r²SCAN single point (24 atoms, 24 k-points): 36 s on 4 vCPUs (Intel Xeon).", "Our DFT code, HSE06 single point with band energies (24 atoms, 30 k-points, bands at 7 k-points): 3.8 min on 32 vCPUs (AMD EPYC).", "Our DFT code, r²SCAN single point with band energies (24 atoms, 48 k-points, bands at 4 k-points): 69 s on 4 vCPUs (Intel Xeon).", "Our DFT code, r²SCAN DFPT Γ-point phonons, permittivity and Born charges with their ground state (24 atoms, 80 k-points, further k-points of its own for the field's response): 9.6 min on 16 vCPUs (Intel Xeon).", "pydefect, finite-size charge corrections, 17 runs: 2 to 3 s each on 4 vCPUs, summing to 39 s.", "Its runs, timed or not, include those on the perfect crystal, and any on an element, but not those behind its hull of competing phases."]}}